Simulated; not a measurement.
{"formula": "CsDyMnS3", "space_group": "Cmcm", "property": "refractive index and optical absorption", "method": {"name": "r²SCAN+rVV10 by independent particles, moved to HSE06's gap, without excitons, local fields, phonons or spin–orbit coupling", "program": "our DFT code", "known_error": "We have no test on magnets or with 4f electrons held in the core, and in our tests on 54 other crystals with direct gaps over 1.2 eV, it missed the refractive index measured below the gap by 3% on average."}, "notes": ["In a magnet one shift for all transitions is crude, and those within an ion's own shell, which colour many such crystals, are missing. The 4f electrons of Dy are held in the core, so every transition from or to them is missing, and the real crystal can absorb light below these onsets.", "The onsets share the error of HSE06's gap. In our tests on eight chalcogenides of divalent manganese, HSE06 missed the measured gap by 0.3 eV on average, and was about 1 eV too narrow in the one oxide.", "The remaining notes are on the crystal's structure and ground state.", "Dy is calculated as trivalent, with its 4f electrons held in the core, so their moment and levels are left out. Its PAW file is pslibrary's, regenerated with an added f projector that was set by agreement with VASP.", "Without a U, the gap in r²SCAN+rVV10 of a compound with moments on an open d shell can be several times too narrow.", "r²SCAN+rVV10 can choose the wrong magnetic order, or give one to a crystal that really has none."], "caution": "Some of these results are doubtful; see the notes after them.", "structure": {"cell": {"a": 4.018, "b": 15.247, "c": 10.612}, "sites": [["Cs", "4c", 0, 0.2629, 0.25], ["Dy", "4a", 0, 0, 0], ["Mn", "4c", 0, 0.541, 0.25], ["S", "4c", 0, 0.9518, 0.25], ["S", "8f", 0, 0.3837, 0.5569]], "relaxed_in": "r²SCAN+rVV10", "starting_structure": "a calculated one from the Open Quantum Materials Database"}, "values": {"refractive_index_at_long_wavelengths": 2.17, "electronic_permittivity": 4.69, "refractive_index_at_589_nm": 2.27, "refractive_index_at_589_nm_by_polarisation": {"along a": 2.32, "along b": 2.13, "along c": 2.35}, "birefringence_at_long_wavelengths": 0.17, "birefringence_at_589_nm": 0.226, "abbe_number": 14, "onset_of_direct_absorption_at_1_per_μm_eV": 3.32, "onset_above_band_gap_eV": 0.19, "onset_of_direct_absorption_at_10_per_μm_eV": 3.82, "direct_absorption_at_589_nm_per_μm": 0, "efficiency_of_an_ideal_solar_cell_0.5_μm_thick_by_direct_absorption_percent": 2.2}, "ground_state": {"method": "r²SCAN+rVV10", "program": "our DFT code", "energy_above_hull_meV_per_atom": 0, "magnetic_order_without_4f_moments": "antiferromagnetic"}, "notes_on_the_results": {"notes": ["Every transition is moved up by 1.06 eV, which makes the least direct gap 3.17 eV, as in HSE06. The band gap in HSE06 is 3.13 eV, and without phonons nothing is absorbed between the two.", "The transition across r²SCAN+rVV10's least direct gap is forbidden or nearly so: its Kane energy 2|p|²/m is under 0.01 eV. The first transition at that point whose mean Kane energy is 1 eV or more lies 2.32 eV higher.", "Some polarisation reaches 1 per μm at 3.30 eV, and at 3.52 eV all of them do, a spread of 0.23 eV. By axis, it is first reached at 3.30 eV along a, 3.52 eV along b and 3.32 eV along c.", "Up to 10 eV, the mean ε₂, smoothed by 0.1 eV, has 5 peaks, of which the lowest in energy and the most prominent are 4.2 at 4.0 eV, 3.6 at 4.7 eV, 4.9 at 6.0 eV and 5.8 at 7.8 eV.", "Sunlight (AM1.5G) offers 1.3 mA/cm² above the band gap of 3.13 eV, of which a film 500 nm thick on a mirror, with no reflection at its front, absorbs 0.8. With only the radiative loss of a perfect absorber with that gap, a film's efficiency would be 2.2%.", "The order of its spins splits polarisations that the given structure makes alike, so the spread of the onsets is unsure, and the birefringence may owe something to that order."]}, "run_times": {"this_property": ["Our DFT code, HSE06 single point with band energies (24 atoms, 12 k-points, bands at 8 k-points, spin-polarised): 8.0 min on 32 vCPUs (AMD EPYC).", "Our DFT code, r²SCAN+rVV10 single point with independent-particle optics (24 atoms, 60 k-points, 262 bands, k·p interpolation between the k-points, spin-polarised): 98 s on 16 vCPUs (AMD EPYC).", "Our DFT code, r²SCAN+rVV10 single point with independent-particle optics (24 atoms, 60 k-points, 1 k-point for the optics, 83 empty bands, spin-polarised): 41 s on 16 vCPUs (AMD EPYC).", "Together these used 4.9 vCPU-hours."]}}